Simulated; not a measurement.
{"formula": "Sc3PtIn3Ge2", "space_group": "P-62m", "property": "Bader charges", "method": {"name": "r²SCAN, with Bader's analysis of the density", "program": "our DFT code", "known_error": "In our tests on over 100 crystals, our DFT code's and VASP's mean charges of an element differed by 0.01 e in the median, and by about 0.3 e at most, in perchlorates, where our DFT code's match a calculation with all the electrons."}, "notes": ["A Bader charge is not an oxidation state: in a salt it's usually smaller, and in an alloy it also counts how the atoms share the space.", "Our own script averages the atoms' charges, and gives any maximum of the density on a bond between two like atoms of a non-metal or metalloid to those atoms.", "Electrons between the atoms, as in an electride, count as an atom's unless the density has a maximum there.", "The values leave out spin–orbit coupling."], "values": {"mean_charges_e": {"Sc": 1.5, "Pt": -1.77, "In": 0.1, "Ge": -1.52}, "mean_basin_volumes_Å3": {"Sc": 12.6, "Pt": 25.4, "In": 20.8, "Ge": 27.3}}, "structure": {"cell": {"a": 7.103, "c": 4.129}, "sites": [["Sc", "3f", 0.4059, 0, 0], ["Pt", "1a", 0, 0, 0], ["In", "3g", 0.7476, 0, 0.5], ["Ge", "2d", "1/3", "2/3", 0.5]], "relaxed_in": "r²SCAN", "starting_structure": "a calculated one from the Alexandria database"}, "ground_state": {"method": "r²SCAN", "program": "our DFT code", "energy_above_hull_meV_per_atom": 64, "magnetic_order": "none"}, "run_times": {"this_property": ["Our DFT code, r²SCAN single point with Bader charges (9 atoms, 588 k-points): 27 s on 4 vCPUs (AMD EPYC)."]}}